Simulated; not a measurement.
{"step": "Ru(PhEt)* + O* → Ru* + cyclo[C(CH2CH3)(O)CHCHCHCHCH]*", "abbreviations": {"PhEt": "ethylbenzene, C8H10"}, "face": "Ru(0001)", "about": "Part of a network of reactions for the thermal atomic layer deposition of Ru on itself. The slab was cut from the crystal at rev-vdW-DF2's lattice (a = 2.711, c = 4.276 Å), and is 6.4 Å thick, with its lowest 50% of atoms held. In rev-vdW-DF2's tests of this slab with Cl, CO and an adatom, a finer k-mesh than the energies' moved an energy of adsorption by up to 0.01 eV (0.5%), a wider cell (where the site was the same) by 0.01 eV (0.6%), and more held layers by 0.07 eV (3.3%), where the percentages are of those energies' mean size.", "method": "Plane-wave PAW DFT in our DFT code. rev-vdW-DF2 made the structures and vibrations, from starts that learned potentials proposed, and r²SCAN+rVV10, optB88-vdW and RPBE are single points on those structures. optB88-vdW is close kin to rev-vdW-DF2, so their agreement shows little, and RPBE has no dispersion, so it binds large fragments too weakly. A star marks what is adsorbed. Each fragment is alone in its cell on a clean face, where a film that grows is crowded and rough. Energies are electronic, with no zero-point energy unless they say so. The slab is Ru100, with its lowest 50 atoms held, in a cell of 1.59 nm² by 25 Å, with a dipole correction. Its k-mesh is 2×2 shifted for structures and 3×3 shifted for energies, which are extrapolated from a Gaussian smearing of 0.2 eV. Each energy had a search for lower electronic states. rev-vdW-DF2's also tested for a magnet, and the other methods have spin only where it found one. Wavenumbers are with the slab held still, so by the reduced mass the stretch of a bond to one of its atoms is too low, by up to about half where that atom is much the lighter. Reactants and products are each at their lowest found, and apart, from runs that aren't among those timed here. Atoms count as bonded within 1.22 times the sum of their covalent radii plus 0.1 Å, and hollows of different stacking aren't told apart.", "search": "The learned potential PET-MAD began 64 scans, and refined the lowest. Another learned potential climbed from 32 copies of the lowest tops. DFT tried 1 of the lowest paths, and a lower one may exist. Moves between sites and conformers are taken to be faster than the step. One calculator jumped between all these structures, which is the likely cause of any warning on its trajectory's energy.", "known_errors": ["Against 15 barriers of small molecules on Ru, Rh, Ir and NiAl, derived from measurements (three are those of functionals that match molecular beams, one of them RPBE), the mean absolute error was 0.41 eV (46% of the mean size) in rev-vdW-DF2, 0.50 (55%) in r²SCAN+rVV10, 0.35 (39%) in optB88-vdW and 0.16 (18%) in RPBE. On average rev-vdW-DF2 put the 7 from the gas 0.56 eV (77%) too low, the 5 splittings on the surface 0.29 eV (31%) too low and the 3 recombinations 0.28 eV (22%) too high. In rev-vdW-DF2, 29 differences between them of over 0.2 eV (0.87 on average) were 58% off, and 86% had the right sign. So rev-vdW-DF2 missed our pass mark (0.2 eV and 25%, with differences under 50% off and 85% right in sign). RPBE met it. Trends between faces are barely tested. No measured case had a halogen, a precursor or a large ligand, or was on Mo or a silicide.", "In all 26 whole reactions that were checked against tabulated enthalpies (of metal halides, carbonyls and RuO₄), all four methods put the way from the gaseous precursor to the film too far uphill, by a mean 1.6 to 1.9 eV a molecule (47% to 57% of the mean size). Their spread doesn't show this error, and how it's shared among the steps is unknown.", "A random 162 steps were searched again on PET-MAD alone, about three times as hard and from another seed. In rev-vdW-DF2 its top was over 0.1 eV lower (about 14% of a typical barrier) in 24, and that much higher in 11. Only 10 of the lower ones were converged saddles that lead to the products, and those were at most 0.5 eV lower.", "As a test of the program alone, VASP made r²SCAN+rVV10 single points on the same structures for 1099 steps of smaller fragments without spin. Its barriers differed from our DFT code's by a mean 0.004 eV (0.6% of their mean size), and by at most 0.03."], "outcome": "On the lowest proposed path DFT couldn't converge this step's saddle, so the barrier is only an estimate, which may be too high or too low. The top is no stationary point: DFT relaxed it with its reacting coordinates held where PET-MAD's path was highest, and with springs on any other bond within the adsorbate that was about to part. ", "reaction_energy_eV": {"rev-vdW-DF2": 0.99, "r²SCAN+rVV10": 1.08, "optB88-vdW": 1.14, "RPBE": 1.53, "range": "0.54 eV, 46% of their mean size (0.15 eV without RPBE)", "signs": "agree"}, "in_rev-vdW-DF2": {"apart": {"Ru(PhEt)*": "Ru to 3 Ru", "O*": "O to 3 Ru", "Ru*": "Ru to 3 Ru", "cyclo[C(CH2CH3)(O)CHCHCHCHCH]*": "O to 1 Ru; C to 1 Ru (×5)"}, "at_the_top": {"bonds_to_the_slab_Å": {"Ru1–Ru(s)": [2.23, 2.5, 2.58], "C10–Ru(s)": [2.24], "C12–Ru(s)": [2.2], "C14–Ru(s)": [2.22], "C16–Ru(s)": [2.39], "C18–Ru(s)": [2.17], "O20–Ru(s)": [2.08, 2.16]}, "own_bonds_Å": {"C2–C6": 1.53, "C6–C9": 1.53, "C9–C10": 1.55, "C10–C12": 1.49, "C12–C14": 1.43, "C14–C16": 1.46, "C9–C18": 1.51, "C16–C18": 1.44, "C9–O20": 1.47}, "bader_charge_e": -0.98, "bader_charges_e": {"Ru1": -0.1, "C2": 0.03, "C6": 0.05, "C9": 0.44, "C10": -0.16, "C12": -0.12, "C14": -0.12, "C16": -0.14, "C18": -0.12, "O20": -0.94}, "work_function_eV": {"clean": 5.29, "with_it": 4.37}, "d_band_centre_of_the_bonded_atoms_when_clean_eV": -1.46, "largest_move_of_a_slab_atom_Å": 0.15, "wavenumbers_cm-1": "64 68 74 91 97 133 149 211 225 243 284 295 355 374 428 434 489 519 533 541 603 671 764 767 777 801 839 864 878 892 922 938 974 1017 1040 1077 1095 1102 1180 1243 1265 1292 1301 1335 1364 1368 1391 1429 1449 1453 2926 2944 2965 2973 2977 3005 3008 3020 3020 3030"}}, "notes": ["Whatever has over nine atoms other than H is in a wider cell than the rest. Each energy is taken against its own cell's clean slab."], "run_times": ["a search for a fragment's poses with the learned potential PET-MAD (119 atoms): 879 s on 16 vCPUs (Intel Xeon).", "a search for a step's saddles with the learned potential PET-MAD (120 atoms): 6,735 s on 16 vCPUs (AMD EPYC).", "rev-vdW-DF2 search for a saddle and its ends in our DFT code, with the learned potential PET-MAD choosing the steps (120 atoms): 11,969 s on 16 vCPUs (AMD EPYC).", "rev-vdW-DF2 relaxation of a slab in our DFT code (100 atoms): 82 s on 16 vCPUs (AMD EPYC).", "rev-vdW-DF2 single point on a slab in our DFT code, with a search for lower electronic states, 2 runs (100 atoms): 47 to 779 s each on 16 vCPUs (AMD EPYC).", "r²SCAN+rVV10 single point on a slab in our DFT code, with a search for lower electronic states, 2 runs (100 to 120 atoms): 266 to 527 s each on 16 vCPUs (AMD EPYC).", "optB88-vdW single point on a slab in our DFT code, with a search for lower electronic states, 2 runs (100 to 120 atoms): 78 to 185 s each on 16 vCPUs (AMD EPYC).", "RPBE single point on a slab in our DFT code, with a search for lower electronic states, 2 runs (100 to 120 atoms): 54 to 141 s each on 16 vCPUs (AMD EPYC).", "searches for saddles and their ends with a learned potential, and not DFT (120 atoms): 10 s on one shared H100.", "a run of our DFT code that needed more memory (120 atoms): 1,119 s on 16 vCPUs (AMD EPYC).", "rev-vdW-DF2 single point on a slab in our DFT code, with a search for lower electronic states (120 atoms): 736 s on 32 vCPUs (AMD EPYC).", "rev-vdW-DF2 force constants of an adsorbate by finite differences in our DFT code, 4 runs (120 atoms): 1,306 to 1,751 s each on 16 vCPUs (AMD EPYC, Intel Xeon)."]}